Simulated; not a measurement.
{"formula": "Pt2Ge", "space_group": "P-62m", "property": "electron–phonon coupling and superconductivity", "method": {"name": "An attempt at harmonic phonons and their coupling to the electrons by linear response in PBEsol, with spin–orbit coupling", "program": "dft", "known_error": "In our tests on 11 heavy superconductors it gave 0.4 to 3.4 times the measured transition temperatures, and typically 0.8 times."}, "notes": ["The second relaxation has no spin–orbit coupling.", "It's in PBEsol since the DFT code's linear response in r²SCAN doesn't take spin–orbit coupling.", "The remaining notes are on the crystal's structure and ground state.", "A real form can lie above another if it is made at high pressure or temperature. DFT can also misrank two forms, as r²SCAN puts rutile above anatase, and hcp Co above bcc."], "structure": {"cell": {"a": 6.724, "c": 3.558}, "sites": [["Pt", "3f", 0.3782, 0, 0], ["Pt", "3g", 0.7171, 0, 0.5], ["Ge", "1a", 0, 0, 0], ["Ge", "2d", "1/3", "2/3", 0.5]], "relaxed_in": "r²SCAN", "starting_structure": "a calculated one from the Materials Project"}, "values": {"electron_phonon_coupling_lambda": null, "superconducting_temperature_K": null}, "ground_state": {"method": "r²SCAN", "program": "dft", "energy_above_hull_meV_per_atom": 69, "magnetic_order": "none"}, "notes_on_the_results": {"notes": ["No value is given. In PBEsol it has an imaginary harmonic phonon, of 0.9i meV at q = (0.33, 0.33, 0) in the reciprocal axes of the cell that is given, which is small enough to be an error of the meshes or the functional. In that phonon, Pt has 82% of the atoms' mean square displacement and Ge 18%. That displacement is 100% in the plane of a and b. Of the mean square motion between Pt and its nearest neighbours (Ge), 38% is along the bonds and the rest across them. There were 2 runs, in which the phonons' mesh, the k-points and the Fermi surface's mesh stood for supercells of the following widths. At 14, 27 and 81 Å, some phonons came out imaginary between the calculated wavevectors. At 17, 35 and 104 Å, a calculated phonon was imaginary, at 0.9i meV. No larger mesh was tried, by our limits on a calculation's memory and time. For the linear response, the crystal was first relaxed again in PBEsol, where its volume is 1.7% smaller and its cell's proportions change by 3%.", "The remaining notes are on the crystal's structure and ground state.", "The crystal lies 69 meV per atom above another structure of this formula, one built by analogy with a form of Pt₂Si, in space group I4/mmm."]}, "run_times": {"this_property": ["PBEsol single point, 2 runs (9 atoms): 9 s (112 k-points) and 25 s (896 k-points) on 4 vCPUs (AMD EPYC).", "PBEsol relaxation (9 atoms, 396 k-points, 6 steps): 27 s on 4 vCPUs (AMD EPYC).", "PBEsol+SOC DFPT electron–phonon coupling with its ground state, Boltzmann resistivity and Eliashberg equations, stopped early after an imaginary phonon, 2 runs (9 atoms): 10 h (360 k-points, 45-point q-mesh) and 12 h (128 k-points, 16-point q-mesh) on 60 vCPUs (Intel Xeon).", "Together these used 1314 vCPU-hours."]}}